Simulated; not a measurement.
{"formula": "Au4SnSb", "space_group": "P1", "property": "Mössbauer parameters", "of": {"nucleus": "197Au"}, "method": {"name": "r²SCAN", "program": "dft", "known_error": "Those of linear gold(I) were 11 to 38% too small, and those of square-planar gold(III) up to 1.9 mm/s off, most of all where the measured one is near zero."}, "notes": ["Spin–orbit coupling is left out, which can move the gradients at and beside Au, Sn and Sb. In our tests it moved some heavy elements' by next to nothing, and Bi's in Bi₂Se₃ by over half.", "Where the asymmetry is near 1, the signs and Vzz's axis say little."], "structure": {"cell": {"a": 4.187, "b": 4.838, "c": 7.67, "alpha": 77.93, "beta": 74.06, "gamma": 64.4}, "sites": [["Au", "1a", 0, 0, 0], ["Au", "1a", 0.0482, 0.2857, 0.6206], ["Au", "1a", 0.4138, 0.6889, 0.4888], ["Au", "1a", 0.6456, 0.5892, 0.1182], ["Sn", "1a", 0.2704, 0.2158, 0.2412], ["Sb", "1a", 0.6963, 0.8612, 0.7465]], "relaxed_in": "r²SCAN", "starting_structure": "a calculated one from the Alexandria database"}, "values": {"sites": {"Au1": {"isomer_shift_mm_per_s": null, "quadrupole_splitting_mm_per_s": -0.73, "Vzz_1e21_V_per_m2": -6.09, "asymmetry": 0.88, "Vzz_axis": "towards a neighbouring Au"}, "Au2": {"isomer_shift_mm_per_s": null, "quadrupole_splitting_mm_per_s": -0.95, "Vzz_1e21_V_per_m2": -8.85, "asymmetry": 0.21, "Vzz_axis": "at 18° to its shortest bond (to Sb)"}, "Au3": {"isomer_shift_mm_per_s": null, "quadrupole_splitting_mm_per_s": -0.34, "Vzz_1e21_V_per_m2": -2.85, "asymmetry": 0.83, "Vzz_axis": "at 22° to its shortest bond (to Sn)"}, "Au4": {"isomer_shift_mm_per_s": null, "quadrupole_splitting_mm_per_s": -0.49, "Vzz_1e21_V_per_m2": -4.57, "asymmetry": 0.33, "Vzz_axis": "at 54° to its shortest bond (to Sn)"}}}, "ground_state": {"method": "r²SCAN", "program": "dft", "energy_above_hull_meV_per_atom": 49, "magnetic_order": "none"}, "notes_on_the_results": {"notes": ["The parameters are for atoms at rest. Velocities are for the γ ray of 77.3 keV. The splitting has the sign of eQVzz, for the ground level's tabulated quadrupole moment Q of +547 mb (Stone, IAEA, INDC(NDS)-0833, 2021). A site's number counts its element's sites in the structure's order.", "At Au1 the isomer shift comes out as +1.52 mm/s.", "At Au2 the isomer shift comes out as +1.58 mm/s.", "At Au3 the isomer shift comes out as +1.02 mm/s.", "At Au4 the isomer shift comes out as +2.09 mm/s.", "By Löwdin's projections in the DFT code, Au1's d orbitals hold 9.71 electrons, and dxy + dx²−y² − (dxz + dyz)/2 − dz² is −0.03, with z along the axis of Vzz; Au2's d orbitals hold 9.67 electrons, and dxy + dx²−y² − (dxz + dyz)/2 − dz² is +0.04, with z along the axis of Vzz; Au4's d orbitals hold 9.66 electrons, and dxy + dx²−y² − (dxz + dyz)/2 − dz² is +0.02, with z along the axis of Vzz. These counts move charge from anions to cations, so they compare only between sites with like neighbours, and to about 0.03 electron. A positive imbalance makes Vzz more positive, but uneven p orbitals, which aren't counted, often outweigh it.", "The isomer shift is against a source in Pt, from the density at the nucleus by a straight line that is fitted to the measured shifts of 12 sites. It misses those by nearly a fifth of their range, so the shift isn't given as a value.", "The remaining notes are on the crystal's structure and ground state.", "The crystal's structure is within 0.1 Å of space group Cm."]}, "run_times": {"this_property": ["r²SCAN single point with electric field gradients (6 atoms, 3,240 k-points): 91 s on 16 vCPUs (Intel Xeon).", "r²SCAN single point with electric field gradients on a coarser k-mesh as a check (6 atoms, 1,470 k-points): 70 s on 16 vCPUs (Intel Xeon).", "r²SCAN single point (6 atoms, 720 k-points): 37 s on 16 vCPUs (AMD EPYC).", "Together these used 53 vCPU-minutes."]}}